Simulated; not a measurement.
{"formula": "Mn2O3", "space_group": "Pbca", "property": "relaxed structure and ground state", "method": {"name": "B3LYP", "program": "dft", "in_general": "The crystal is relaxed with density functional theory in a plane-wave PAW code, using B3LYP, a hybrid functional that was fitted to molecules, with a fifth of exact exchange, with spin. DFT starts from a learned potential's guess (PET-MAD or PET-OMat) where that lies near the starting structure, and from the starting structure too where the guess goes far. A few collinear magnetic orders are tried wherever a moment survives, and the relaxation keeps the starting symmetry unless such an order lowers it. All this is at 0 K, for perfectly ordered crystals, without zero-point energy, spin–orbit coupling, a Hubbard U or long-range dispersion forces. Here r²SCAN relaxes each crystal first and searches its magnetic orders. B3LYP then relaxes it again on a coarser k-mesh, and its energy is corrected to the usual mesh by the change that r²SCAN shows between the two. In HSE06, where we tested it, that leaves an error of about 2 meV per atom in an insulator, and up to 20 in a metal. Where both functionals give a crystal no moments and a gap of over 0.15 eV, and r²SCAN shows that the coarser mesh displaces its structure, that is corrected in the same way."}, "values": {"volume_Å3_per_atom": 10.69, "density_g_per_cm3": 4.9, "formation_energy_eV_per_atom": -2.068, "band_gap_eV": 2.49, "least_direct_gap_eV": 2.51, "magnetic_order": "antiferromagnetic", "net_spin_moment_μB_per_formula_unit": 0.0, "largest_atomic_spin_moment_μB": 3.35}, "structure": {"cell": {"a": 9.493, "b": 9.541, "c": 9.446}, "sites": [["Mn", "4a", 0, 0, 0], ["Mn", "4b", 0, 0, 0.5], ["Mn", "8c", 0.0166, 0.2429, 0.2178], ["Mn", "8c", 0.2131, 0.0029, 0.756], ["Mn", "8c", 0.2401, 0.7147, 0.0089], ["O", "8c", 0.0721, 0.6205, 0.1511], ["O", "8c", 0.0838, 0.1253, 0.8598], ["O", "8c", 0.117, 0.6492, 0.4216], ["O", "8c", 0.142, 0.1535, 0.5957], ["O", "8c", 0.1464, 0.5796, 0.8829], ["O", "8c", 0.1586, 0.0878, 0.1403]], "relaxed_in": "B3LYP", "starting_structure": "a measured one from the Crystallography Open Database", "before_relaxation": {"space_group": "Pbca", "cell": {"a": 9.405, "b": 9.423, "c": 9.416}, "sites": [["Mn", "4a", 0, 0, 0], ["Mn", "4b", 0, 0, 0.5], ["Mn", "8c", 0.0059, 0.2475, 0.2152], ["Mn", "8c", 0.2147, 0.0013, 0.753], ["Mn", "8c", 0.2456, 0.7149, 0.0046], ["O", "8c", 0.0805, 0.6276, 0.1492], ["O", "8c", 0.0851, 0.1299, 0.8557], ["O", "8c", 0.1241, 0.6469, 0.4196], ["O", "8c", 0.1343, 0.1471, 0.5869], ["O", "8c", 0.1443, 0.5824, 0.8745], ["O", "8c", 0.1503, 0.0847, 0.133]]}}, "measured": ["Measured at an unlisted temperature: a = 9.405 Å, b = 9.423 Å and c = 9.416 Å (Geller, Acta Crystallographica B, 1971; COD 9007520). The relaxed volume is 2.5% larger. In the measured cell, the relaxed fractional coordinates put every atom within 0.13 Å of its measured place."], "notes_on_the_results": {"notes": ["Relaxed Mn₂O₃: space group Pbca, 80 atoms in the primitive cell, 10.69 Å³ per atom, 4.90 g/cm³", "Neighbours: Mn1 and Mn2 have 6 O at 1.93 to 2.19 Å [MnO₆ octahedron, uneven bonds, angles 83 to 97°]. Mn3 has 6 O (5 at 1.90 to 2.13 and 1 at 2.48 Å). Mn4 has 6 O at 1.85 to 2.32 Å. Mn5 has 6 O (4 at 1.87 to 1.98 and 2 at 2.27 to 2.35 Å). O1 and O6 have 4 Mn at 1.85 to 2.27 Å. O2 and O3 have 4 Mn (3 at 1.93 to 2.04 and 1 at 2.32 to 2.35 Å). O4 has 4 Mn (1 at 1.87, 1 at 1.93 and 2 at 2.19 Å, the nearest two 107° apart). O5 has 4 Mn (3 at 1.93 to 1.97 and 1 at 2.48 Å). The shortest Mn–Mn distance is 3.05 Å.", "Formation energy: −2.068 eV per atom, from antiferromagnetic δ-Mn (space group Im-3m, not its usual form) and O₂ molecules.", "Magnetism: antiferromagnetic, with no net moment. Spins are opposed in all of the Mn3–Mn5 pairs at 3.05 Å and in none of the Mn2–Mn5 pairs at 3.07 Å. The moments within atomic spheres, whose radii are about 0.4 of each atom's shortest bond and so grow with it, are Mn2 ±3.31, Mn1 ±3.35, Mn5 ±3.23, Mn3 ±3.28, Mn4 ±3.20, O3 ±0.07, O4 ±0.09, O6 ±0.08, O2 ±0.03, O1 ±0.06 μB. r²SCAN searched the magnetic orders from 52 collinear starts, and its best with opposed spins was then relaxed in B3LYP, as were parallel spins. In B3LYP it lies 26 meV per Mn below them. In r²SCAN itself, the best order with opposed spins lies 8.8 meV per Mn below parallel spins. The parallel state has little or no gap there.", "r²SCAN had relaxed the crystal to 10.40 Å³ per atom.", "Band gap (B3LYP): 2.49 eV, indirect, from the zone-boundary point k = (0.5, 0, 0) to Γ. The least direct gap is 2.51 eV, at Γ. On this structure r²SCAN's gap is 0.61 eV, and its least direct gap is 0.62 eV. Here k is in the reciprocal axes of the conventional cell."]}, "run_times": {"this_calculation": ["The learned potential PET-OMat, first guess at the structure, which DFT may not use (80 atoms): 12 s on 4 vCPUs (Intel Xeon).", "r²SCAN single point, 66 runs (80 atoms, spin-polarised): from 23 s (3×3×3 k-mesh, light settings) to 3.5 min (54 k-points) on 16 vCPUs, summing to 63 min.", "r²SCAN single point, 2 runs (80 atoms, 2 k-points, spin-polarised): 44 to 47 s each on 4 vCPUs (AMD EPYC).", "r²SCAN relaxation, 15 runs (80 atoms, spin-polarised): from 1.9 min (3×3×3 k-mesh, 8 steps) to 10 min (54 k-points, 2 steps) on 16 vCPUs, summing to 60 min.", "B3LYP single point, 3 runs (80 atoms, spin-polarised): from 42 s (2 k-points) to 49 s (4 k-points) on 32 vCPUs, summing to 2.3 min.", "PBEsol+U single point, 4 runs (80 atoms, 4 k-points, spin-polarised): 54 to 69 s each on 4 vCPUs (AMD EPYC), summing to 4.2 min.", "PBEsol+U search for the lowest filling of the orbitals, 2 runs (80 atoms, 4 k-points, spin-polarised, light settings): 2.4 to 4.1 min each on 4 vCPUs (AMD EPYC).", "B3LYP single point, 2 runs (80 atoms, 2 k-points, spin-polarised): 5.2 to 7.2 min each on 32 vCPUs (AMD EPYC).", "B3LYP relaxation, 2 runs (80 atoms, 2 k-points, spin-polarised, 9 steps): 2.4 to 2.5 min each on 32 vCPUs (AMD EPYC).", "r²SCAN single point with band energies, 2 runs (80 atoms, 54 k-points, spin-polarised): 1.9 min (bands at 30 k-points) and 5.8 min (bands at 47 k-points) on 16 vCPUs.", "B3LYP single point with band energies (80 atoms, 4 k-points, bands at 2 k-points, spin-polarised): 79 s on 32 vCPUs (AMD EPYC).", "Together these used 47 vCPU-hours."]}}